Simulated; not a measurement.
{"formula": "Cu2ZnSiSeS3", "space_group": "Cm", "property": "Bader charges", "method": {"name": "r²SCAN, with Bader's analysis of the density", "program": "our DFT code", "known_error": "In our tests on over 100 crystals, our DFT code's and VASP's mean charges of an element differed by 0.01 e in the median, and by about 0.3 e at most, in perchlorates, where our DFT code's match a calculation with all the electrons."}, "notes": ["A Bader charge is not an oxidation state: in a salt it's usually smaller, and in an alloy it also counts how the atoms share the space.", "Our own script averages the atoms' charges, and gives any maximum of the density on a bond between two like atoms of a non-metal or metalloid to those atoms.", "The remaining notes are on the crystal's structure and ground state.", "r²SCAN puts Cu's and Ag's filled d levels too high, so such a compound's gap is typically 0.6 to 1.1 eV too narrow, and can close."], "values": {"mean_charges_e": {"Cu": 0.51, "Zn": 0.94, "Si": 2.5, "Se": -0.97, "S": -1.16}, "mean_basin_volumes_Å3": {"Cu": 13.8, "Zn": 13.4, "Si": 6.8, "Se": 27.8, "S": 24.5}}, "structure": {"cell": {"a": 7.52, "b": 7.456, "c": 6.494, "beta": 124.99}, "sites": [["Cu", "4b", 0, 0.2341, 0], ["Zn", "2a", 0.4942, 0, 0.4802], ["Si", "2a", 0.9834, 0, 0.4814], ["Se", "2a", 0.3543, 0, 0.7406], ["S", "2a", 0.8759, 0, 0.7255], ["S", "4b", 0.3677, 0.2673, 0.2394]], "relaxed_in": "r²SCAN", "starting_structure": "a calculated one from the Open Quantum Materials Database"}, "ground_state": {"method": "r²SCAN", "program": "our DFT code", "energy_above_hull_meV_per_atom": 10, "magnetic_order": "none"}, "run_times": {"this_property": ["Our DFT code, r²SCAN single point with Bader charges (8 atoms, 245 k-points): 32 s on 4 vCPUs (Intel Xeon)."]}}